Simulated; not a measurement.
{"formula": "Ca11Al14O32", "space_group": "C2", "property": "point defect", "of": {"defect": "Al on Ca's site", "site": ["Ca", "4c", 0.1338, 0.3558, 0.3882]}, "method": {"name": "DD-RSH-CAM supercell at one k-point, with the atoms held where r²SCAN left them after a search in PBEsol, and corrected for its size", "program": "VASP 6.6.1, with our DFT code for the band gap and the permittivities, and pydefect 0.10.1 for the correction", "known_error": "This sort of defect wasn't checked systematically, but donors' levels deeper than 0.1 eV were 0.4 eV from measured ones on average, and anion vacancies' 0.2 eV."}, "notes": ["Charges from +1 to −1 were calculated, in a supercell of 57 atoms whose images lie 10.4 Å apart. There, at one mean-value k-point, away from Γ, VASP relaxed eleven defect structures with PBEsol, and then, with r²SCAN, the best at each charge that the defect held. A relaxation stops, often at its first step in the second functional, once it is predicted to gain under 4 meV more in the first or 8 meV in the second, and that gain is counted. One that runs out of steps may have up to 50 meV left. The size correction (after Kumagai and Oba) uses a static permittivity of 5.8 to 6.3 by axis. Of three sites it is on the one that is lowest at a charge of +1, by 0.47 and 0.96 eV in PBEsol. Its other charges were started only there, and on another site its levels may differ. Of the seven sites that Ca has, only three were calculated.", "VASP then ran DD-RSH-CAM on four of the defect's structures and on the perfect cell, with the atoms held. Those are the states that were stable in r²SCAN or might become so, and the hybrid hasn't tested any other charge. The valence-band top is the perfect cell's highest level, moved by r²SCAN's step from its k-point to the true top, and the gap of 7.4 eV is DD-RSH-CAM's by our DFT code. DD-RSH-CAM's share of exact exchange falls from 100% at short range to 39% at long range, which is the inverse of the crystal's electronic permittivity, and is half way between at 0.4 Å.", "In our tests on nine oxides of Zn, Cd or main-group metals, DD-RSH-CAM's gap was always wider than the measured one, by 0.7 eV on average. So this gap may be too wide, and levels may lie nearer one edge or both than is given.", "The remaining notes are on the crystal's structure and ground state.", "The gap in r²SCAN is typically 20 to 30% too narrow, by our tests."], "caution": "Some of these results are doubtful; see the notes after them.", "structure": {"cell": {"a": 16.972, "b": 11.986, "c": 11.945, "beta": 134.74}, "sites": [["Ca", "2a", 0, 0, 0], ["Ca", "2a", 0, 0.4742, 0], ["Ca", "2b", 0, 0.7275, 0.5], ["Ca", "4c", 0.1124, 0.8637, 0.8609], ["Ca", "4c", 0.1338, 0.3558, 0.3882], ["Ca", "4c", 0.2477, 0.1111, 0.6321], ["Ca", "4c", 0.2499, 0.6098, 0.8871], ["Al", "2a", 0, 0.7359, 0], ["Al", "2b", 0, 0.9886, 0.5], ["Al", "4c", 0.017, 0.5936, 0.2498], ["Al", "4c", 0.0176, 0.1269, 0.2868], ["Al", "4c", 0.1255, 0.3592, 0.8735], ["Al", "4c", 0.2263, 0.8772, 0.2124], ["Al", "4c", 0.2325, 0.8434, 0.7496], ["Al", "4c", 0.2492, 0.6098, 0.6251], ["O", "4c", 0.0325, 0.2602, 0.7382], ["O", "4c", 0.0434, 0.4652, 0.8492], ["O", "4c", 0.0556, 0.6449, 0.1548], ["O", "4c", 0.0622, 0.0582, 0.4525], ["O", "4c", 0.0644, 0.6787, 0.748], ["O", "4c", 0.0683, 0.0458, 0.8844], ["O", "4c", 0.0948, 0.8274, 0.034], ["O", "4c", 0.1008, 0.8968, 0.6555], ["O", "4c", 0.1475, 0.5534, 0.436], ["O", "4c", 0.1497, 0.1633, 0.3613], ["O", "4c", 0.1805, 0.4235, 0.2456], ["O", "4c", 0.1918, 0.0145, 0.2232], ["O", "4c", 0.1926, 0.7106, 0.6571], ["O", "4c", 0.2148, 0.4128, 0.8607], ["O", "4c", 0.2174, 0.3052, 0.0659], ["O", "4c", 0.2189, 0.2957, 0.6302]], "relaxed_in": "r²SCAN", "starting_structure": "a calculated one from the Materials Project"}, "values": {"host_band_gap_eV": 7.38, "stable_charges": [1, 0, -1], "further_charges_may_be_stable": true, "transition_levels": [{"charges": "+1/0", "above_valence_band_eV": 6.15, "below_conduction_band_eV": 1.22}, {"charges": "0/-1", "above_valence_band_eV": 6.74, "below_conduction_band_eV": 0.64}]}, "ground_state": {"method": "r²SCAN", "program": "our DFT code", "energy_above_hull_meV_per_atom": 14, "magnetic_order": "none"}, "notes_on_the_results": {"notes": ["As the Fermi level rises through the gap, the defect's charge goes from +1 to 0, then −1. (+1/0) lies 6.15 eV above the valence-band top and 1.22 eV below the conduction-band bottom. (0/−1) lies 6.74 eV above the valence-band top and 0.64 eV below the conduction-band bottom.", "Counting from the valence-band top, the study from r²SCAN's energies, in HSE06's gap of 4.9 eV, has (+1/0) at 4.17 eV. That puts (+1/0) 0.72 eV below HSE06's conduction-band bottom. That study's energy at a charge of 0 isn't plain r²SCAN's, whose self-interaction tends to spread a carrier. The trapped electron's energy is taken from its orbital, as calculated in the same structure without that carrier. Not all of that study's levels are settled.", "At a charge of +1, it has 5 O at 1.81 to 2.31 Å, where Ca had 6 O at 2.26 to 2.61 Å (of which 1 O is now 3.34 Å away). At a charge of 0, with one unpaired electron and 56% of the atoms' spin on one Al, it has 3 O at 1.77 to 1.90 Å, where Ca had 6 O at 2.26 to 2.61 Å (of which 3 O are now 3.03 to 3.48 Å away), and lies 0.6 Å off the site. At a charge of −1, it has 3 O at 1.82 to 1.98 Å, where Ca had 6 O at 2.26 to 2.61 Å (of which 3 O are now 3.12 to 3.63 Å away), and lies 0.6 Å off the site, and one O atom has moved 0.7 Å away from the defect's site.", "With self-interaction taken out, the study in r²SCAN traps an electron 0.72 eV from the conduction-band bottom, at a charge of 0. Methods can differ by half an eV or more on such a carrier, even on one structure.", "Places off the site weren't searched at a charge of +1, and so small an ion may lie lower at one. Only the nearest neighbours are listed, so longer bonds may be left out.", "No starting structure put a second electron into the first one's distortion, so a state with two may lie lower than any here, which would deepen its level or add one."]}, "run_times": {"this_property": ["Our DFT code, r²SCAN DFPT permittivity and Born charges with their ground state (57 atoms, 16 k-points, further k-points of its own for the field's response): 50 s on 16 vCPUs (AMD EPYC).", "Our DFT code, RPA@r²SCAN dielectric matrix at one q-point with its ground state (57 atoms, 1 k-point, 3,600 empty bands, 100 eV screening cutoff): 3.3 min on 16 vCPUs (AMD EPYC).", "Our DFT code, DD-RSH-CAM single point (57 atoms, 2×2×2 k-mesh): 6.7 min on 32 vCPUs (AMD EPYC).", "Our DFT code, r²SCAN single point (57 atoms, 16 k-points): 16 s on 16 vCPUs (AMD EPYC).", "Our DFT code, HSE06 single point (57 atoms, 2×2×2 k-mesh): 3.5 min on 32 vCPUs (AMD EPYC).", "Our DFT code, r²SCAN single point with band energies (57 atoms, 3×3×3 k-mesh, bands at 4 k-points): 28 s on 16 vCPUs (AMD EPYC).", "Our DFT code, r²SCAN DFPT Γ-point phonons, permittivity and Born charges with their ground state (57 atoms, 16 k-points, further k-points of its own for the field's response): 6.4 min on 16 vCPUs (AMD EPYC).", "pydefect, finite-size charge corrections, 15 runs: 1 to 2 s each on 4 vCPUs (AMD EPYC), summing to 28 s.", "Its runs, timed or not, include those on the perfect crystal, and the semilocal search for the defect's structures."]}}